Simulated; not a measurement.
{"series": "The ions of W(NtBu)ₙ(NMe2), in the gas", "what_changes": "the number of NtBu ligands, n", "about": "These values are gathered from the members' own records, and the series may have further members that aren't given here. A pair of members is compared in the methods that have both. The methods disagree on it if two put it in opposite orders, each by more than any stated margin, and it's otherwise too close to tell if one is within that margin. Signs are counted likewise. A percentage is null where the mean size is within the margin. Agreement between methods doesn't show that they're right.", "quantities": [{"quantity": "the vertical ionisation energy, in eV", "methods_and_checks": ["Single points in PySCF, in a triple-zeta basis with diffuse functions (quadruple zeta for CCSD(T)), on ωB97X-D3(BJ) structures, with a shared spin–orbit shift and, unless the value is vertical, zero-point energy. A member may never have been made. The check that follows covers only the members that are marked as within it. On 24 measured vertical ionisation energies of transition metals' compounds (d⁰ and d¹⁰ halides and oxides, metallocenes and two carbonyls), ωB97M-V is off by a mean of 0.22 eV (2.3%), which passes the limit of 5% that was set beforehand, as do its trends."], "members": [{"member": "W(NMe2)", "ωB97M-V": 6.58, "PBE0-D3(BJ)": 6.15, "r²SCAN-D4": 6.03, "B2GP-PLYP-D3(BJ)": 6.45, "CCSD(T)": 6.5}, {"member": "W(NtBu)(NMe2)", "note": "In ωB97M-V, W(NtBu)(NMe2)⁺ at the neutral's structure is a mixture of spins (⟨S²⟩ is 2.17, against 2.00 for a pure triplet), and no energy is corrected for that. The doublet of W(NtBu)(NMe2) lies too close to its quartet to be sure of its spin.", "ωB97M-V": 7.0, "PBE0-D3(BJ)": 6.84, "r²SCAN-D4": 6.71, "B2GP-PLYP-D3(BJ)": 7.18}, {"member": "W(NtBu)2(NMe2)", "ωB97M-V": 7.18, "PBE0-D3(BJ)": 7.04, "r²SCAN-D4": 7.01, "B2GP-PLYP-D3(BJ)": 6.85}], "agreement": {"margin": 0.05, "all methods": {"on_each_member's_sign": {"agree": 3, "disagree": 0}, "on_each_pair's_order": {"agree": 2, "disagree": 1}}, "PBE0-D3(BJ) against ωB97M-V": {"on_each_member's_sign": {"agree": 3, "disagree": 0}, "on_each_pair's_order": {"agree": 3, "disagree": 0}, "mean_difference": -0.243, "mean_absolute_difference_as_percent_of_the_mean_size": 3.5, "mean_absolute_difference_in_changes_between_members_as_percent_of_their_mean_size": 48.3}, "r²SCAN-D4 against ωB97M-V": {"on_each_member's_sign": {"agree": 3, "disagree": 0}, "on_each_pair's_order": {"agree": 3, "disagree": 0}, "mean_difference": -0.337, "mean_absolute_difference_as_percent_of_the_mean_size": 4.9, "mean_absolute_difference_in_changes_between_members_as_percent_of_their_mean_size": 63.3}, "B2GP-PLYP-D3(BJ) against ωB97M-V": {"on_each_member's_sign": {"agree": 3, "disagree": 0}, "on_each_pair's_order": {"agree": 2, "disagree": 1}, "mean_difference": -0.0933, "mean_absolute_difference_as_percent_of_the_mean_size": 3.1, "mean_absolute_difference_in_changes_between_members_as_percent_of_their_mean_size": 85.0}}}, {"quantity": "the adiabatic ionisation energy, in eV", "methods_and_checks": ["Single points in PySCF, in a triple-zeta basis with diffuse functions (quadruple zeta for CCSD(T)), on ωB97X-D3(BJ) structures, with a shared spin–orbit shift and, unless the value is vertical, zero-point energy. A member may never have been made. Each ion has the lowest form that any start reached. Other isomers weren't searched for, and may lie lower. The check that follows covers only the members that are marked as within it. On 23 measured adiabatic ionisation energies of transition metals' compounds (small oxides, carbonyls, Cp compounds and three monofluorides), ωB97M-V is off by a mean of 0.22 eV (2.9%), which passes the limit of 5% that was set beforehand, as do its trends."], "members": [{"member": "W(NMe2)", "ωB97M-V": 6.56, "PBE0-D3(BJ)": 6.14, "r²SCAN-D4": 6.01, "B2GP-PLYP-D3(BJ)": 6.41, "CCSD(T)": 6.48}, {"member": "W(NtBu)(NMe2)", "note": "The doublet of W(NtBu)(NMe2) lies too close to its quartet to be sure of its spin. The triplet of W(NtBu)(NMe2)⁺ lies too close to its singlet to be sure of its spin. Its own record has more doubts.", "ωB97M-V": 6.14, "PBE0-D3(BJ)": 6.16, "r²SCAN-D4": 6.06, "B2GP-PLYP-D3(BJ)": 5.84}, {"member": "W(NtBu)2(NMe2)", "ωB97M-V": 6.64, "PBE0-D3(BJ)": 6.43, "r²SCAN-D4": 6.41, "B2GP-PLYP-D3(BJ)": 6.18}], "agreement": {"margin": 0.05, "all methods": {"on_each_member's_sign": {"agree": 3, "disagree": 0}, "on_each_pair's_order": {"agree": 1, "disagree": 1, "too_close_to_tell": 1}}, "PBE0-D3(BJ) against ωB97M-V": {"on_each_member's_sign": {"agree": 3, "disagree": 0}, "on_each_pair's_order": {"agree": 2, "disagree": 0, "too_close_to_tell": 1}, "mean_difference": -0.203, "mean_absolute_difference_as_percent_of_the_mean_size": 3.4, "mean_absolute_difference_in_changes_between_members_as_percent_of_their_mean_size": 88.0}, "r²SCAN-D4 against ωB97M-V": {"on_each_member's_sign": {"agree": 3, "disagree": 0}, "on_each_pair's_order": {"agree": 2, "disagree": 0, "too_close_to_tell": 1}, "mean_difference": -0.287, "mean_absolute_difference_as_percent_of_the_mean_size": 4.4, "mean_absolute_difference_in_changes_between_members_as_percent_of_their_mean_size": 94.0}, "B2GP-PLYP-D3(BJ) against ωB97M-V": {"on_each_member's_sign": {"agree": 3, "disagree": 0}, "on_each_pair's_order": {"agree": 2, "disagree": 1}, "mean_difference": -0.303, "mean_absolute_difference_as_percent_of_the_mean_size": 4.7, "mean_absolute_difference_in_changes_between_members_as_percent_of_their_mean_size": 62.0}}}, {"quantity": "the adiabatic electron affinity, in eV", "methods_and_checks": ["Single points in PySCF, in a triple-zeta basis with diffuse functions (quadruple zeta for CCSD(T)), on ωB97X-D3(BJ) structures, with a shared spin–orbit shift and, unless the value is vertical, zero-point energy. A member may never have been made. Each ion has the lowest form that any start reached. Other isomers weren't searched for, and may lie lower. The check that follows covers only the members that are marked as within it. On 36 measured adiabatic electron affinities of transition metals' compounds (mostly oxides and carbonyls, with only two halides), ωB97M-V is off by a mean of 0.20 eV (9.8%), which passes the limit of 12% that was set beforehand, as do its trends."], "members": [{"member": "W(NMe2)", "ωB97M-V": 0.42, "PBE0-D3(BJ)": 0.46, "r²SCAN-D4": 0.51, "B2GP-PLYP-D3(BJ)": 0.27, "CCSD(T)": 0.41}, {"member": "W(NtBu)(NMe2)", "note": "The methods disagree on the spin of W(NtBu)(NMe2)⁻: the singlet is lower in r²SCAN-D4, by up to 0.05 eV. The relaxed W(NtBu)(NMe2)⁻ is taken as the triplet in every method. The doublet of W(NtBu)(NMe2) lies too close to its quartet to be sure of its spin.", "ωB97M-V": 1.2, "PBE0-D3(BJ)": 0.89, "r²SCAN-D4": 0.79, "B2GP-PLYP-D3(BJ)": 1.1}, {"member": "W(NtBu)2(NMe2)", "ωB97M-V": 1.27, "PBE0-D3(BJ)": 1.09, "r²SCAN-D4": 1.07, "B2GP-PLYP-D3(BJ)": 1.15}], "agreement": {"margin": 0.05, "all methods": {"on_each_member's_sign": {"agree": 3, "disagree": 0}, "on_each_pair's_order": {"agree": 2, "disagree": 0, "too_close_to_tell": 1}}, "PBE0-D3(BJ) against ωB97M-V": {"on_each_member's_sign": {"agree": 3, "disagree": 0}, "on_each_pair's_order": {"agree": 3, "disagree": 0}, "mean_difference": -0.15, "mean_absolute_difference_as_percent_of_the_mean_size": 18.3, "mean_absolute_difference_in_changes_between_members_as_percent_of_their_mean_size": 41.2}, "r²SCAN-D4 against ωB97M-V": {"on_each_member's_sign": {"agree": 3, "disagree": 0}, "on_each_pair's_order": {"agree": 3, "disagree": 0}, "mean_difference": -0.173, "mean_absolute_difference_as_percent_of_the_mean_size": 24.2, "mean_absolute_difference_in_changes_between_members_as_percent_of_their_mean_size": 58.8}, "B2GP-PLYP-D3(BJ) against ωB97M-V": {"on_each_member's_sign": {"agree": 3, "disagree": 0}, "on_each_pair's_order": {"agree": 2, "disagree": 0, "too_close_to_tell": 1}, "mean_difference": -0.123, "mean_absolute_difference_as_percent_of_the_mean_size": 12.8, "mean_absolute_difference_in_changes_between_members_as_percent_of_their_mean_size": 5.9}}}, {"quantity": "the peak of the total cross section for ionisation by electrons, in Å²", "methods_and_checks": ["The binary-encounter-Bethe (BEB) model, on PySCF's Hartree–Fock orbitals with its threshold moved to DFT's ionisation energy, or on G₀W₀'s levels from ωB97X-D3(BJ). Both have core potentials beyond Ne. On 1 measured peak cross section of a transition metal's compound, BEB on Hartree–Fock's levels is off by 0.30 Å² (2.0%), but that is too few to judge."], "members": [{"member": "W(NMe2)", "BEB on Hartree–Fock's levels": 13.5, "BEB on G₀W₀'s levels": 16.5}, {"member": "W(NtBu)(NMe2)", "note": "The doublet of W(NtBu)(NMe2) lies too close to its quartet to be sure of its spin.", "BEB on Hartree–Fock's levels": 25.4, "BEB on G₀W₀'s levels": 29.8}, {"member": "W(NtBu)2(NMe2)", "BEB on Hartree–Fock's levels": 37.0, "BEB on G₀W₀'s levels": 43.3}], "agreement": {"BEB on G₀W₀'s levels against BEB on Hartree–Fock's levels": {"on_each_member's_sign": {"agree": 3, "disagree": 0}, "on_each_pair's_order": {"agree": 3, "disagree": 0}, "mean_difference": 4.57, "mean_absolute_difference_as_percent_of_the_mean_size": 18.1, "mean_absolute_difference_in_changes_between_members_as_percent_of_their_mean_size": 14.0}}}, {"quantity": "the mean static electronic polarisability, in Å³", "methods_and_checks": ["ωB97M-V without its VV10 term, in PySCF, with all electrons in x2c-TZVPPall and diffuse functions. The polarisability is the electronic part alone, from the dipole in small static fields. The check that follows covers only the members that are marked as within it. On 16 measured polarisabilities (of hydrides, halides, three metallocenes and OsO4), ωB97M-V is off by a mean of 0.31 Å³ (3.6%), which passes the limit of 6% that was set beforehand, as do its trends."], "members": [{"member": "W(NMe2)", "ωB97M-V": 16.6}, {"member": "W(NtBu)(NMe2)", "note": "The doublet of W(NtBu)(NMe2) lies too close to its quartet to be sure of its spin.", "ωB97M-V": 22.0}, {"member": "W(NtBu)2(NMe2)", "ωB97M-V": 30.2}]}]}